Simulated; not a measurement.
{"formula": "LiCrO2", "space_group": "R-3m", "property": "band gap and magnetic moments under pressure", "method": {"name": "r²SCAN+U (U = 1 eV on Cr), from cells of slightly less and more volume with the shape and atoms relaxed, at 0 K", "program": "dft", "known_error": "In our tests of r²SCAN on nine mostly stiff crystals without moments, the gap's dE/d ln V was on average 1.0 eV from the measured one and its dE/dP 7 meV per GPa, though a soft crystal's error per GPa can be many times that, and those tests say nothing of a magnet's slopes."}, "notes": ["The remaining notes are on the crystal's structure and ground state.", "In our tests on oxides, the gap in r²SCAN with a U missed measured ones by 0.5 eV on average, and was about as often too wide as too narrow.", "r²SCAN+U can choose the wrong magnetic order, or give one to a crystal that really has none."], "caution": "Some of these results are doubtful; see the notes after them.", "values": {"gap_slope_with_pressure_meV_per_GPa": 6.3, "gap_slope_with_log_volume_eV": -0.86, "least_direct_gap_slope_with_log_volume_eV": -1.09, "log_moment_slope_with_log_volume": 0.17, "hydrostatic_bulk_modulus_GPa": 136}, "measured": ["The measured bulk modulus is 161 GPa, by x-ray diffraction under pressure, on a powder (Garg et al., Crystals, 2019).", "A bulk modulus that is fitted to volumes under pressure depends on how fast the fit lets it rise with pressure, and can be off by several per cent. At room temperature it also tends to lie below its value at 0 K.", "Measured: bulk modulus 161 GPa."], "structure": {"cell": {"a": 2.9, "c": 14.382}, "sites": [["Li", "3a", 0, 0, 0], ["Cr", "3b", 0, 0, 0.5], ["O", "6c", 0, 0, 0.2424]], "relaxed_in": "r²SCAN+U (U = 1 eV on Cr)", "starting_structure": "a measured one from the Crystallography Open Database"}, "ground_state": {"method": "r²SCAN+U", "program": "dft", "energy_above_hull_meV_per_atom": 0, "band_gap_eV": 3.45, "magnetic_order": "antiferromagnetic"}, "notes_on_the_results": {"notes": ["With 2% less and more volume (steps of 0.02 in ln V), and the shape and atoms relaxed, in the same magnetic order, the pressure changes by +2.83 and −2.59 GPa, which is a bulk modulus of 136 GPa. Each 1% of volume changes a by 0.27% and c by 0.47%.", "The r²SCAN+U gap changes by +16 meV when squeezed and by −18 meV when stretched, so dE/d ln V is −0.86 eV and dE/dP is 6.3 meV per GPa.", "The least direct gap changes by +22 meV when squeezed and by −22 meV when stretched, so its dE/d ln V is −1.09 eV and its dE/dP is 8.1 meV per GPa.", "The integral of the spin density's size, which is 0.75 μB per atom, changes by −0.34% when squeezed and by +0.34% when stretched, so d ln m/d ln V is 0.17.", "A slope of under 1 eV in the volume is within the method's error, so even its sign is unsure.", "The remaining notes are on the crystal's structure and ground state.", "A non-collinear magnetic order, of which none was calculated, is likely to be lower.", "In its magnetic order, a distortion strains the crystal by up to 0.3% and shifts atoms by up to 0.02 Å, which is averaged out in the structure that is given."]}, "run_times": {"this_property": ["r²SCAN+U relaxation in a fixed cell, 7 runs (16 atoms, 300 k-points, spin-polarised): from 15 s (2 steps) to 36 s (5 steps) on 16 vCPUs (AMD EPYC), summing to 2.7 min.", "r²SCAN+U single point with band energies, 3 runs (16 atoms, 300 k-points, bands at 50 k-points, spin-polarised): 10 to 15 s each on 16 vCPUs (AMD EPYC), summing to 40 s.", "Together these used 54 vCPU-minutes."]}}